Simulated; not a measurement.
{"title": "The residual resistivity of amorphous Ta72C18N10", "composition, at.%": {"Ta": 72.1, "C": 17.9, "N": 10.0}, "series": ["The residual resistivity of amorphous Ta–C–N with Ta:C about 4:1", "The residual resistivity of amorphous Ta–C–N with about 10 at.% N"], "method": "The Kubo–Greenwood formula, summed by our own script on the levels and velocities of plane-wave PAW DFT in VASP 6.6.1, in r²SCAN, PBEsol and LDA, all on structures that PBEsol relaxed at 520 eV on 2×2×2 k-points. Each method has one self-consistent run on each cell, on 8 other inequivalent k-points, at 400 eV, with a Gaussian smearing of 0.1 eV and the PBE PAW datasets C, N and Ta. The runs have no spin, and no moments were tried. A periodic cell conducts perfectly by itself, so each one's conductivity, as a mean over directions, was summed with an added scattering rate η of 0.1 to 0.5 eV (a Lorentzian's half width), and fitted to 1/(ρ + aη) + cη. The result is the cells' mean ρ, and the extrapolation is our own. The atoms are at rest, so it leaves out phonons, as well as grain boundaries, surfaces, spin–orbit coupling and localisation beyond the cell.", "structures found by": "Three glasses of 140 atoms in a cube were quenched on the learned potential PET-MAD-XS, which has no spin, with every mass set to 40 u. Each random packing was held at 4200 K for 4 ps, cooled to 1260 K at a fixed volume, in 5 or 20 ps, and then further at zero pressure. The learned potential PET-MAD relaxed its atoms, and PBEsol then relaxed those and its volume. That is a far faster quench than any real one, and a deposited film may be less dense, differently ordered, partly crystalline or of several phases.", "our tests": "We haven't tested the size of the glass's cell, or the speed of its quench.", "lab check": "This method missed its lab check on glasses. r²SCAN (or PBEsol, for one with moments) was off by a factor of 1.5 on average, where our limit for passing is 1.35, against the measured resistivities of 14 amorphous alloys of transition metals with Si, Al or N. It was too low for 12 of them, and sevenfold too low for the richest in Si. It also put two of Ti with Si in the wrong order, among three pairs that differ only in composition. All were of two elements, only one had N, and none had Cu, Ru, Rh, Ir, B, C, O or two transition metals.", "results": {"r²SCAN": {"the residual resistivity, in µΩ·cm": 194, "the same from each cell alone, µΩ·cm": [209, 189, 185], "the same from η of 0.2 to 0.6 eV, µΩ·cm": 194, "states at the Fermi level, per eV and atom": 0.48}, "PBEsol": {"the residual resistivity, in µΩ·cm": 182, "the same from each cell alone, µΩ·cm": [195, 177, 174], "the same from η of 0.2 to 0.6 eV, µΩ·cm": 182, "states at the Fermi level, per eV and atom": 0.53}, "LDA": {"the residual resistivity, in µΩ·cm": 177, "the same from each cell alone, µΩ·cm": [190, 173, 170], "the same from η of 0.2 to 0.6 eV, µΩ·cm": 178, "states at the Fermi level, per eV and atom": 0.54}}, "the methods' range, as % of their mean": 9, "each element's rough share of the states at the Fermi level within the atoms' spheres, in r²SCAN, %": {"Ta": 96, "C": 3, "N": 2}, "the relaxed cells, in PBEsol": {"density, g/cm³": 15.3, "shortest and typical distance from an atom of the first element to the nearest of the second, Å": {"N–N": [2.53, 3.38], "N–C": [2.51, 2.99], "N–Ta": [1.95, 2.07], "C–C": [2.59, 3.14], "C–Ta": [2.02, 2.12], "Ta–Ta": [2.55, 2.76]}}, "the first cell": {"vectors, Å": [[12.686, 0.0, 0.0], [0.0, 12.686, 0.0], [0.0, 0.0, 12.686]], "atoms, Å": [["C", 4.32, 0.7, 5.5], ["C", 6.87, 1.13, 7.2], ["C", 2.22, 7.3, 12.31], ["C", 6.37, 7.84, 9.8], ["C", 9.86, 1.08, 1.98], ["C", 3.62, 7.31, 3.33], ["C", 11.74, 4.73, 2.21], ["C", 7.1, 12.01, 0.23], ["C", 2.16, 9.88, 2.36], ["C", 9.94, 1.73, 5.8], ["C", 2.89, 6.0, 8.72], ["C", 11.66, 9.07, 7.19], ["C", 1.78, 12.51, 10.05], ["C", 9.75, 10.97, 9.95], ["C", 7.3, 2.78, 3.32], ["C", 5.59, 3.56, 10.38], ["C", 8.35, 10.67, 5.96], ["C", 2.14, 3.34, 11.68], ["C", 11.98, 4.33, 8.82], ["C", 12.25, 11.71, 6.79], ["C", 3.16, 5.72, 5.75], ["C", 1.49, 8.91, 10.26], ["C", 1.31, 1.77, 6.01], ["C", 12.51, 7.18, 4.04], ["C", 6.98, 8.34, 1.07], ["N", 4.02, 10.66, 10.17], ["N", 1.2, 0.07, 1.01], ["N", 11.82, 2.65, 11.41], ["N", 5.0, 3.38, 6.45], ["N", 9.23, 5.07, 0.56], ["N", 3.29, 3.39, 2.76], ["N", 1.77, 5.83, 2.13], ["N", 2.85, 9.57, 6.51], ["N", 8.86, 4.34, 6.52], ["N", 1.6, 10.85, 4.61], ["N", 6.83, 11.41, 3.52], ["N", 9.46, 9.08, 2.4], ["N", 6.27, 8.22, 5.88], ["N", 3.73, 0.91, 2.48], ["Ta", 1.43, 4.15, 5.75], ["Ta", 5.9, 9.95, 9.28], ["Ta", 12.33, 7.25, 6.15], ["Ta", 7.34, 6.22, 0.56], ["Ta", 11.06, 0.77, 7.27], ["Ta", 2.77, 1.72, 4.2], ["Ta", 3.93, 5.38, 2.2], ["Ta", 11.37, 4.39, 0.09], ["Ta", 3.16, 9.24, 11.57], ["Ta", 9.17, 12.0, 1.1], ["Ta", 0.5, 3.92, 10.53], ["Ta", 4.86, 9.33, 6.83], ["Ta", 10.29, 6.95, 12.66], ["Ta", 1.23, 12.54, 7.93], ["Ta", 3.98, 12.42, 9.07], ["Ta", 10.94, 4.45, 6.97], ["Ta", 6.31, 5.61, 10.27], ["Ta", 2.39, 1.87, 9.97], ["Ta", 8.82, 9.0, 0.33], ["Ta", 5.57, 2.57, 8.38], ["Ta", 11.4, 10.85, 8.59], ["Ta", 8.62, 5.26, 8.47], ["Ta", 9.0, 3.2, 4.59], ["Ta", 4.21, 6.41, 12.29], ["Ta", 3.3, 2.8, 0.62], ["Ta", 10.53, 8.01, 3.81], ["Ta", 10.55, 9.02, 10.63], ["Ta", 6.77, 4.63, 6.26], ["Ta", 7.61, 1.05, 11.98], ["Ta", 0.64, 10.8, 10.57], ["Ta", 8.74, 10.59, 3.71], ["Ta", 9.08, 6.04, 5.26], ["Ta", 1.8, 6.75, 10.34], ["Ta", 11.74, 5.1, 4.33], ["Ta", 4.01, 10.4, 1.4], ["Ta", 0.08, 8.34, 8.84], ["Ta", 10.63, 10.45, 5.89], ["Ta", 0.35, 12.5, 4.94], ["Ta", 2.37, 7.9, 1.62], ["Ta", 5.28, 2.52, 2.63], ["Ta", 1.63, 5.21, 0.05], ["Ta", 8.54, 2.47, 7.43], ["Ta", 12.07, 0.02, 1.96], ["Ta", 5.2, 7.95, 2.1], ["Ta", 7.62, 2.88, 10.07], ["Ta", 8.0, 10.82, 11.14], ["Ta", 10.3, 0.31, 4.08], ["Ta", 4.99, 1.6, 11.03], ["Ta", 6.03, 8.49, 11.85], ["Ta", 6.77, 4.93, 3.36], ["Ta", 7.64, 0.62, 3.09], ["Ta", 2.21, 12.04, 2.81], ["Ta", 5.67, 12.1, 6.82], ["Ta", 8.4, 0.06, 6.05], ["Ta", 4.34, 7.44, 9.37], ["Ta", 9.61, 5.45, 2.53], ["Ta", 0.41, 9.31, 3.58], ["Ta", 8.55, 10.37, 8.17], ["Ta", 8.26, 8.6, 5.78], ["Ta", 0.21, 8.21, 12.09], ["Ta", 5.2, 0.51, 0.92], ["Ta", 3.05, 11.69, 5.94], ["Ta", 10.4, 1.56, 12.53], ["Ta", 11.1, 2.74, 2.44], ["Ta", 5.88, 3.79, 12.59], ["Ta", 5.01, 6.85, 4.91], ["Ta", 2.75, 9.84, 8.7], ["Ta", 1.17, 3.88, 2.64], ["Ta", 6.87, 0.14, 9.27], ["Ta", 0.45, 2.61, 7.94], ["Ta", 11.14, 6.12, 9.9], ["Ta", 0.8, 9.95, 6.45], ["Ta", 1.02, 10.58, 0.74], ["Ta", 7.89, 7.78, 2.94], ["Ta", 8.85, 4.81, 11.26], ["Ta", 6.13, 2.01, 5.3], ["Ta", 10.94, 11.47, 11.82], ["Ta", 0.9, 5.45, 8.1], ["Ta", 3.19, 9.3, 4.21], ["Ta", 4.1, 4.1, 4.68], ["Ta", 12.44, 6.68, 1.96], ["Ta", 4.98, 12.36, 3.69], ["Ta", 10.0, 7.85, 7.82], ["Ta", 3.28, 1.94, 6.94], ["Ta", 8.36, 3.18, 1.36], ["Ta", 10.52, 3.11, 9.71], ["Ta", 2.55, 12.52, 12.09], ["Ta", 6.67, 7.21, 7.73], ["Ta", 5.31, 11.42, 11.65], ["Ta", 8.38, 7.55, 10.33], ["Ta", 11.23, 9.67, 1.48], ["Ta", 4.22, 5.08, 7.45], ["Ta", 12.03, 2.37, 5.07], ["Ta", 3.6, 4.43, 10.29], ["Ta", 9.56, 0.38, 9.65], ["Ta", 6.0, 9.7, 4.33], ["Ta", 2.57, 7.45, 6.93], ["Ta", 1.86, 6.5, 4.17], ["Ta", 12.33, 0.85, 10.21], ["Ta", 6.66, 10.48, 1.57], ["Ta", 0.65, 2.03, 0.15]]}, "notes_on_the_results": {"doubts": ["A glass began to crystallise in its first quench, and was cooled again faster."]}, "run_times": ["melting and quenching, on the learned potential PET-MAD-XS, 3 runs (140 atoms): 1,223 to 1,510 s each on 4 vCPUs (AMD EPYC).", "relaxations with the learned potential PET-MAD, and not DFT, 3 runs (140 atoms): 27 to 53 s each on 4 vCPUs (AMD EPYC).", "PBEsol relaxation, in VASP, 5 runs (140 atoms): 715 to 2,521 s each on 32 vCPUs (AMD EPYC).", "r²SCAN single point with optical matrix elements, in VASP, 3 runs (140 atoms): 786 to 2,093 s each on 32 vCPUs (AMD EPYC, Intel Xeon).", "PBEsol single point with optical matrix elements, in VASP, 3 runs (140 atoms): 426 to 876 s each on 32 vCPUs (AMD EPYC).", "LDA single point with optical matrix elements, in VASP, 3 runs (140 atoms): 463 to 554 s each on 32 vCPUs (AMD EPYC, Intel Xeon)."]}